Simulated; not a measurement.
{"reaction": "[Ce(H₂O)₉]⁴⁺ + Br⁻ ⇌ [CeBr(H₂O)₈]³⁺ + H₂O", "what": "Binding of Br⁻, to give Ce(IV) with 1 × bromide, at a net charge of +3", "ligand": {"name": "bromide", "as_a_neutral_molecule": "HBr", "SMILES_without_its_movable_protons,_and_with_its_donors_numbered": "[Br-:1]"}, "about": "An equilibrium in water at 25 °C and infinite dilution, of the sort that decides what wet etches, cleans and polishes dissolve and keep in solution. A complex here has one central atom, and is given in its lowest form found, with whatever number of bound waters that has. Ions and ligands are crossed to fill series, so many of these species would really precipitate, polymerise or react further, or form too slowly to be seen, and none of that is considered.", "series": ["Binding of Br⁻, to give M(IV) with 1 × bromide, at a net charge of +3", "Binding of L, with a charge of −1, to give Ce(IV) with 1 × L, at a net charge of +3", "Binding of Br⁻, to give Ce(IV) with n × bromide, at a net charge of +4 − n"], "method": {"solvent": "There are two models of the water, both inside a continuum. The fuller one gives each solute 12 explicit outer waters, beyond any that are bound to its centre. The other has no outer waters. The continuum has no hydrogen bonds, and hydrates small or highly charged ions too weakly, so without outer waters a reaction that neutralises charge is often too favourable by many powers of ten.", "structures": "The learned potential OrbMol-v2, with a cheap continuum and corrections from DFT, searched the number of bound waters, the donors, the protons' places, the shape and the conformation. The lowest forms were then relaxed in B3LYP-D4 by PySCF, in C-PCM water with SMD's radii, with def2-SVP on H to F, def2-TZVP on heavier atoms (less the main groups' f functions), and diffuse functions on N, chalcogens and halogens. They were ranked by their free energy in ωB97M-V, the main method, less 8 kJ/mol for each bound water, which is our estimate of its gain from outer waters. The lowest was given outer waters, as were any close second and any likely form with one or two more bound waters, which may last only among outer ones. The lowest of those was then taken, by that method and the potential's vibrations, or by DFT's own where those were in doubt. It's used in every method. The model with no outer waters uses the form from which that cluster was begun, which needn't be its own lowest. Except under its clusters, a species is described below as it is with no outer waters.", "outer_waters": "The learned potential searched about 250 arrangements of the outer waters on that form, and B3LYP-D4 relaxed the whole of the likeliest cluster in which the solute keeps its protons and ligands. Its vibrations are from one-sided differences of DFT's forces, less the potential's estimate of their anharmonic error. A solute X has the chemical potential of X(H₂O)₁₂, less that of (H₂O)₁₂ at a twelfth of the liquid's concentration. One minimum so stands for the liquid's many arrangements. Bound waters may come off as it relaxes, which leaves more than 12 outer ones, and those further ones are subtracted at water's own chemical potential. The solute's conformation isn't searched again among the waters, so it may keep an inner hydrogen bond that they would really open. A free ligand, or an ion with only water's ligands, usually has the mean of two or three independent searches. Any CCSD(T) value with outer waters is ωB97M-V's, plus what CCSD(T) changes in the reaction without them, in which each proton is for this counted as H₃O⁺ less H₂O. There is none if a species has another form among the waters.", "free_energies": "All methods share the terms for nuclear motion: a rigid rotor with B3LYP-D4's unscaled harmonic vibrations, from differences of its forces, with Grimme's free-rotor entropy for modes under about 100 cm⁻¹. Small imaginary wavenumbers, which waters' nearly free turns often give, count as real. The terms include the spin's multiplicity and the symmetry number, which for a complex and its clusters is that of its donors on the nearest ideal polyhedron, halved if it's chiral and its ligand isn't. A linear complex has the whole molecule's, if that is larger. Other forms, conformers and orbital degeneracy aren't counted. Solutes are at 1 mol/L, and water is the pure liquid.", "stand_ins": "So it searched again, with a closed-shell element standing in for the centre, for the outer waters of [Ce(H₂O)₉]⁴⁺, and for the forms and outer waters of [CeBr(H₂O)₈]³⁺. DFT relaxed both results with the real element, and the second was taken if it was clearly lower or a new form.", "energies": "Final energies are single points by PySCF, in the def2-TZVPD basis with density fitting, in SMD's continuum of water at 25 °C, with SMD18's radii for Br and I and at least 2 Å for each metal. Elements past Kr have def2's scalar-relativistic core potentials, and there is no other relativity, no spin–orbit coupling and no counterpoise correction. The second continuum is C-PCM, with 1.2 times the van der Waals radii (1.32 Å for H, and at least 2.4 Å for metals) and no surface tensions. The values in a vacuum are on the same structures. There most ions with two or more negative charges don't bind their last electrons, which only the basis holds in. Ce has def2-TZVP, with no diffuse functions.", "water": "With outer waters, a water molecule's chemical potential is the step from (H₂O)₁₂ to (H₂O)₁₃, by the means of about 16 searches of each. Without them, it's that of one molecule in the continuum, at 55.34 mol/L.", "properties": "Charges, spins and Wiberg's bond orders are of ωB97M-V's orbitals in SMD, in intrinsic atomic orbitals that are built on the free atoms' Hartree–Fock orbitals. The frontier levels are that calculation's too, where the lowest empty one is often a diffuse state, and the dipole is about the centre of mass.", "tests": "Of 464 species that were searched again with twice the starts, 13 came out over 14 kJ/mol lower with outer waters, which is 2.5 powers of ten in a constant, and 13 as much higher. The largest fall was 25 kJ/mol. Of 925 searches of outer waters on ions that had several, 1 ended over 25 kJ/mol above their middle one, or the lower of two. Such a stray is left out, but wouldn't be noticed in a complex with a ligand, which nearly always has only one. In 189 reactions with no outer waters, ωB97M-V/def2-QZVPPD was 2.9 kJ/mol from the main method on average (4.2% of their free energies' mean size). In 189 reactions with no outer waters, ωB97M-V by Psi4 was 0.9 kJ/mol from the main method on average (1.3% of their free energies' mean size).", "runs": "The runs below include those on rival forms, whose warnings needn't apply to the forms that are used."}, "results": [{"model": "with 12 outer waters", "equation": "[Ce(H₂O)₉]⁴⁺ + Br⁻ ⇌ [CeBr(H₂O)₈]³⁺ + H₂O", "known_error": "Against 553 binding constants that were measured, or follow from measured constants, ωB97M-V's values with 12 outer waters were 2.5 powers of ten off on average (50% of their mean size), with a mean error of +1.8. The other methods' average misses were: PBE0-D3(BJ) 3.3, r²SCAN-D4 2.9, CCSD(T) 2.5 (on 131). Between like-charged cases that differ only in the ion or the ligand, the 2741 changes were off by 67% of their measured mean size, and 92% of the 1754 of a power of ten or more had the right sign. Within one oxidation state, the 2708 changes were off by 67% of their measured mean size, and 92% of the 1736 of a power of ten or more had the right sign. The check of ωB97M-V, whose marks were 2 powers of ten, 50% and 85%, was missed. For the 270 with a ligand that we class, like this one, as binding by one donor, the mean error was +0.3, with a standard deviation of 1.9. For the 3 with this case's charges, the mean error was +0.4. For the 9 with this ligand, the mean error was −0.7, with a standard deviation of 1.3. Too few have this ion to give an error for those.", "scatter": "Independent searches of one solute's outer waters scatter by about 6 kJ/mol, which here is a standard deviation of about 1.4 in the value.", "log₁₀ K of binding": {"ωB97M-V": -4.7, "PBE0-D3(BJ)": -2.7, "r²SCAN-D4": -2.3}, "agreement": "The 3 methods agree in sign, and span 2.4, or 51% of ωB97M-V's value. They share the structures and the model of the water, whose errors aren't in that spread."}, {"model": "with no outer waters", "equation": "[Ce(H₂O)₉]⁴⁺ + Br⁻ ⇌ [CeBr(H₂O)₈]³⁺ + H₂O", "known_error": "Against 553 binding constants that were measured, or follow from measured constants, ωB97M-V's values with no outer waters were 9.3 powers of ten off on average (185% of their mean size), with a mean error of +9.3. The other methods' average misses were: PBE0-D3(BJ) 10.0, r²SCAN-D4 10.1, LC-ωPBE-D3(BJ) 10.4, CCSD(T) 9.1 (on 188). Between like-charged cases that differ only in the ion or the ligand, the 2741 changes were off by 121% of their measured mean size, and 93% of the 1754 of a power of ten or more had the right sign. Within one oxidation state, the 2708 changes were off by 120% of their measured mean size, and 93% of the 1736 of a power of ten or more had the right sign. The check of ωB97M-V, whose marks were 2 powers of ten, 50% and 85%, was missed. For the 270 with a ligand that we class, like this one, as binding by one donor, the mean error was +6.9, with a standard deviation of 5.1. For the 3 with this case's charges, the mean error was +13.9. For the 9 with this ligand, the mean error was +8.0, with a standard deviation of 1.6. Too few have this ion to give an error for those.", "log₁₀ K of binding": {"ωB97M-V": 6.1, "PBE0-D3(BJ)": 8.6, "r²SCAN-D4": 9.1, "LC-ωPBE-D3(BJ)": 7.4}, "agreement": "The 4 methods agree in sign, and span 3.0, or 49% of ωB97M-V's value. They share the structures and the model of the water, whose errors aren't in that spread.", "in_another_continuum": {"ωB97M-V in C-PCM": 13.7}}], "free_energy's_parts_kJ_per_mol": {"ωB97M-V energy in a vacuum": -1539.4, "ωB97M-V SMD solvation": 1514.2, "B3LYP-D4 nuclear motion, with spin and symmetry": -9.7, "total with no outer waters": -34.9, "ωB97M-V change to the model with outer waters": 61.8, "total with 12 outer waters": 26.9}, "species": [{"species": "[Ce(H₂O)₉]⁴⁺", "spin": "singlet", "coordination_number": 9, "shape": "tricapped trigonal prismatic", "bonds_to_the_centre": [{"donor": "H₂O", "B3LYP-D4_lengths_Å": [2.429, 2.435, 2.435, 2.436, 2.44, 2.449, 2.452, 2.456, 2.459], "ωB97M-V_bond_orders": [0.47, 0.47, 0.47, 0.47, 0.46, 0.46, 0.44, 0.44, 0.44]}], "ωB97M-V_charges_e": {"Ce": 1.57, "H₂O, on average": 0.27}, "most_positive_proton": {"on": "O", "ωB97M-V_charge_e": 0.445, "B3LYP-D4_bond_length_Å": 0.973}, "ωB97M-V_levels_eV": {"highest filled": -12.824, "lowest empty": -3.709}, "ωB97M-V_dipole_D": 1.84, "ωB97M-V_SMD_solvation_energy_kJ_per_mol": -3161.9, "B3LYP-D4_zero_point_energy_kJ_per_mol": 577.0, "symmetry_number": 6, "searched": {"relaxations by the learned potential": 264, "constitutions ranked by DFT": 10, "forms that DFT began to relax": 6}, "other_forms": [{"form": "[Ce(H₂O)₈]⁴⁺", "spin": "singlet", "shape": "square antiprismatic", "donors": {"H₂O": 8}, "free_energy_above_it_with_no_outer_waters_kJ_per_mol": {"ωB97M-V": 5.7, "PBE0-D3(BJ)": -0.1, "r²SCAN-D4": 8.8, "LC-ωPBE-D3(BJ)": -2.1}}], "forms_compared_with_outer_waters": {"about": "Each is from its own search, and as DFT left it. Their free energies are by ωB97M-V and the learned potential's vibrations, and are unsure by about 10 kJ/mol. ", "forms": [{"form": "[Ce(H₂O)₉]⁴⁺", "spin": "singlet", "shape": "tricapped trigonal prismatic", "donors": {"H₂O": 9}, "free_energy_kJ_per_mol": 0}, {"form": "[Ce(H₂O)₈]⁴⁺", "spin": "singlet", "shape": "square antiprismatic", "donors": {"H₂O": 8}, "free_energy_kJ_per_mol": 7}]}, "its_clusters_with_outer_waters": [{"hydrogen_bonds_given_to_the_outer_waters": 18, "hydrogen_bonds_taken_from_them": 1, "ωB97M-V_charge_on_them_e": 1.22, "B3LYP-D4_bonds_to_the_centre_Å": {"H₂O": [2.387, 2.39, 2.406, 2.432, 2.459, 2.478, 2.481, 2.488, 2.496]}, "ωB97M-V_chemical_potential_less_that_with_no_outer_waters_kJ_per_mol": -79.1}, {"hydrogen_bonds_given_to_the_outer_waters": 18, "hydrogen_bonds_taken_from_them": 1, "ωB97M-V_charge_on_them_e": 1.19, "B3LYP-D4_bonds_to_the_centre_Å": {"H₂O": [2.365, 2.428, 2.446, 2.448, 2.453, 2.468, 2.47, 2.48, 2.505]}, "ωB97M-V_chemical_potential_less_that_with_no_outer_waters_kJ_per_mol": -78.7}]}, {"species": "Br⁻", "spin": "singlet", "ωB97M-V_most_negative_donor's_charge_e": -1.0, "ωB97M-V_levels_eV": {"highest filled": -8.432, "lowest empty": 1.622}, "ωB97M-V_dipole_D": 0.0, "ωB97M-V_SMD_solvation_energy_kJ_per_mol": -253.0, "B3LYP-D4_zero_point_energy_kJ_per_mol": 0.0, "symmetry_number": 1, "its_clusters_with_outer_waters": [{"hydrogen_bonds_given_to_the_outer_waters": 0, "hydrogen_bonds_taken_from_them": 4, "ωB97M-V_charge_on_them_e": -0.25, "ωB97M-V_chemical_potential_less_that_with_no_outer_waters_kJ_per_mol": -22.8}, {"hydrogen_bonds_given_to_the_outer_waters": 0, "hydrogen_bonds_taken_from_them": 5, "ωB97M-V_charge_on_them_e": -0.27, "ωB97M-V_chemical_potential_less_that_with_no_outer_waters_kJ_per_mol": -19.4}, {"hydrogen_bonds_given_to_the_outer_waters": 0, "hydrogen_bonds_taken_from_them": 4, "ωB97M-V_charge_on_them_e": -0.24, "ωB97M-V_chemical_potential_less_that_with_no_outer_waters_kJ_per_mol": -23.0}]}, {"species": "[CeBr(H₂O)₈]³⁺", "spin": "singlet", "coordination_number": 9, "shape": "tricapped trigonal prismatic", "bonds_to_the_centre": [{"donor": "Br", "B3LYP-D4_lengths_Å": [2.818], "ωB97M-V_bond_orders": [1.03]}, {"donor": "H₂O", "B3LYP-D4_lengths_Å": [2.435, 2.442, 2.453, 2.471, 2.487, 2.504, 2.512, 2.515], "ωB97M-V_bond_orders": [0.46, 0.45, 0.45, 0.42, 0.41, 0.4, 0.39, 0.39]}], "ωB97M-V_charges_e": {"Ce": 1.37, "Br": -0.34, "H₂O, on average": 0.25}, "most_positive_proton": {"on": "O", "ωB97M-V_charge_e": 0.444, "B3LYP-D4_bond_length_Å": 0.972}, "ωB97M-V_levels_eV": {"highest filled": -10.251, "lowest empty": -3.311}, "ωB97M-V_dipole_D": 21.64, "ωB97M-V_SMD_solvation_energy_kJ_per_mol": -1869.9, "B3LYP-D4_zero_point_energy_kJ_per_mol": 511.7, "symmetry_number": 1, "searched": {"relaxations by the learned potential": 264, "constitutions ranked by DFT": 10, "forms that DFT began to relax": 12}, "other_forms": [{"form": "[CeBr(H₂O)₇]³⁺", "spin": "singlet", "shape": "square antiprismatic", "donors": {"Br": 1, "H₂O": 7}, "free_energy_above_it_with_no_outer_waters_kJ_per_mol": {"ωB97M-V": 3.3, "PBE0-D3(BJ)": -3.0, "r²SCAN-D4": 3.4, "LC-ωPBE-D3(BJ)": -3.8}}], "B3LYP-D4_harmonic_wavenumbers_cm⁻¹": "52 62 76 94 101 104 109 118 127 130 134 138 143 148 154 162 167 170 182 188 192 210 217 225 229 235 244 246 268 268 272 294 306 325 331 372 375 396 412 436 501 512 531 542 545 550 563 569 1536 1543 1545 1558 1564 1566 1568 1570 3726 3727 3727 3730 3731 3732 3734 3740 3808 3813 3814 3815 3815 3816 3817 3820", "B3LYP-D4_atoms_Å": "Ce 0.000 0.000 0.000; Br 0.388 0.536 -2.739; O -1.266 -1.925 -0.785; O 1.484 -1.789 -0.930; O -2.267 0.659 -0.868; O -1.854 -0.209 1.644; O 0.495 1.148 2.178; O 0.666 -1.719 1.646; O 2.335 0.711 0.083; O -0.159 2.445 -0.120; H -0.769 -2.754 -0.889; H -2.095 -2.143 -0.326; H 2.023 -1.642 -1.724; H 2.069 -2.209 -0.276; H -2.429 1.607 -1.006; H -2.638 0.205 -1.642; H -2.724 -0.236 1.210; H -1.827 -0.954 2.267; H 1.355 0.947 2.585; H -0.172 1.013 2.872; H 0.576 -1.482 2.584; H 0.232 -2.583 1.543; H 2.573 1.533 0.542; H 3.007 0.050 0.321; H -0.014 3.001 -0.902; H 0.250 2.900 0.637", "forms_compared_with_outer_waters": {"about": "Each is from its own search, and as DFT left it. Their free energies are by ωB97M-V and the learned potential's vibrations, and are unsure by about 10 kJ/mol. ", "forms": [{"form": "[CeBr(H₂O)₈]³⁺", "spin": "singlet", "shape": "tricapped trigonal prismatic", "donors": {"Br": 1, "H₂O": 8}, "free_energy_kJ_per_mol": 0}, {"form": "[CeBr(H₂O)₇]³⁺", "spin": "singlet", "shape": "square antiprismatic", "donors": {"Br": 1, "H₂O": 7}, "free_energy_kJ_per_mol": 4}]}, "its_clusters_with_outer_waters": [{"hydrogen_bonds_given_to_the_outer_waters": 12, "hydrogen_bonds_taken_from_them": 2, "ωB97M-V_charge_on_them_e": 0.85, "B3LYP-D4_bonds_to_the_centre_Å": {"Br": [2.883], "H₂O": [2.438, 2.446, 2.448, 2.45, 2.456, 2.507, 2.527, 2.529]}, "ωB97M-V_chemical_potential_less_that_with_no_outer_waters_kJ_per_mol": -47.8}], "the_first_cluster's_B3LYP-D4_atoms_Å": "Ce 0.000 0.000 0.000; Br -0.016 1.153 -2.642; O -1.798 -1.436 -0.829; O 0.758 -1.773 -1.637; O -2.096 1.374 -0.322; O -1.640 -0.069 1.827; O 1.139 0.507 2.096; O 0.481 -2.095 1.171; O 2.409 0.148 -0.423; O 0.569 2.423 0.301; H -1.518 -2.383 -0.737; H -2.624 -1.387 -0.291; H 1.542 -1.555 -2.206; H 0.968 -2.626 -1.227; H -2.437 1.676 0.537; H -2.119 2.138 -0.918; H -2.435 -0.644 1.689; H -1.348 -0.171 2.765; H 1.972 0.002 2.303; H 0.606 0.461 2.921; H 0.601 -2.172 2.151; H -0.087 -2.854 0.851; H 2.848 0.925 0.012; H 2.843 -0.686 -0.092; H 0.431 3.012 -0.456; H 1.516 2.535 0.564; O 3.202 -2.265 0.485; H 2.262 -2.381 0.745; H 3.327 -2.906 -0.250; O -3.710 -1.639 1.095; H -4.639 -1.371 1.155; H -3.678 -2.609 1.278; O 1.179 -2.256 3.808; H 1.339 -3.118 4.221; H 2.059 -1.839 3.679; O 4.630 1.643 3.050; H 4.401 2.121 3.864; H 5.596 1.718 2.979; O -1.021 -3.890 -0.019; H -1.780 -4.279 0.466; H -0.458 -4.608 -0.401; O 3.274 2.398 0.770; H 3.763 2.207 1.606; H 3.830 3.009 0.264; O 2.950 -0.921 -3.005; H 3.729 -1.495 -2.950; H 3.047 -0.299 -2.256; O 3.359 -0.816 2.862; H 3.665 -1.298 2.069; H 3.945 -0.034 2.974; O -3.337 -4.361 1.439; H -3.234 -4.666 2.355; H -4.032 -4.926 1.065; O -0.461 -0.163 4.222; H -0.667 0.200 5.096; H 0.062 -0.989 4.350; O 3.109 -4.142 -1.579; H 2.998 -3.678 -2.425; H 3.868 -4.731 -1.717; O 0.749 -5.616 -1.138; H 0.995 -6.375 -0.588; H 1.589 -5.120 -1.277"}], "run_times": ["a search by a learned potential (OrbMol-v2, with a cheap continuum), with single points by B3LYP-D4 in C-PCM water in PySCF, 2 runs (3 to 31 atoms): 18 to 509 s each on 8 vCPUs (AMD EPYC).", "relaxation of the likeliest forms by B3LYP-D4 in C-PCM water, in PySCF, 3 runs (26 to 31 atoms): 1,517 to 2,360 s each on 16 vCPUs (AMD EPYC, Intel Xeon).", "a search by a learned potential (OrbMol-v2, with a cheap continuum), with single points and forces by B3LYP-D4 in C-PCM water in PySCF, 2 runs (29 to 31 atoms): 611 to 1,003 s each on 8 vCPUs (AMD EPYC).", "relaxation of the likeliest forms by B3LYP-D4 in C-PCM water, in PySCF (3 atoms): 17 s on 4 vCPUs (AMD EPYC).", "vibrations by B3LYP-D4 in C-PCM water, in PySCF (3 atoms): 5 s on 4 vCPUs (AMD EPYC).", "def2-TZVPD single points in PySCF, in four functionals in SMD water, and in ωB97M-V also in C-PCM and a vacuum, 4 runs (1 to 25 atoms): 11 to 1,428 s each on 4 vCPUs (AMD EPYC).", "def2-TZVPD single points in PySCF, in four functionals in SMD water, and in ωB97M-V also in C-PCM and a vacuum, 6 runs (26 to 31 atoms): 669 to 1,793 s each on 8 vCPUs (AMD EPYC, Intel Xeon).", "vibrations by B3LYP-D4 in C-PCM water, in PySCF, 4 runs (23 to 28 atoms): 1,240 to 2,499 s each on 16 vCPUs (AMD EPYC, Intel Xeon).", "a search of outer waters by a learned potential (OrbMol-v2, with a cheap continuum), 9 runs (37 to 64 atoms): 426 to 1,985 s each on 32 vCPUs (AMD EPYC, Intel Xeon).", "relaxation with outer waters by B3LYP-D4 in C-PCM water, in PySCF, 11 runs (59 to 64 atoms): 1,048 to 5,322 s each on 32 vCPUs (AMD EPYC, Intel Xeon).", "a search of outer waters by a learned potential (OrbMol-v2, with a cheap continuum), with a closed-shell stand-in for the centre, 6 runs (59 to 64 atoms): 1,114 to 2,655 s each on 32 vCPUs (AMD EPYC, Intel Xeon).", "relaxation with outer waters in PySCF, with no result as it ran out of memory: 476 s on 16 vCPUs (AMD EPYC).", "relaxation with outer waters by B3LYP-D4 in C-PCM water, in PySCF (64 atoms): 1,196 s on 60 vCPUs (AMD EPYC).", "def2-TZVPD single points in PySCF, in three functionals in SMD water, 6 runs (59 to 64 atoms): 1,288 to 2,138 s each on 32 vCPUs (AMD EPYC, Intel Xeon).", "vibrations with outer waters by B3LYP-D4 in C-PCM water, in PySCF, 15 runs (37 to 64 atoms): 790 to 9,305 s each on 32 vCPUs (AMD EPYC, Intel Xeon).", "single point by B3LYP-D4 in C-PCM water, in PySCF (1 atoms): 13 s on 4 vCPUs (AMD EPYC).", "relaxation with outer waters by B3LYP-D4 in C-PCM water, in PySCF, 3 runs (37 atoms): 309 to 461 s each on 16 vCPUs (AMD EPYC).", "def2-TZVPD single points in PySCF, in three functionals in SMD water, 3 runs (37 atoms): 606 to 923 s each on 8 vCPUs (AMD EPYC).", "a search by a learned potential (OrbMol-v2, with a cheap continuum and a closed-shell stand-in for the centre), with single points and forces by B3LYP-D4 in C-PCM water in PySCF (26 atoms): 601 s on 8 vCPUs (AMD EPYC)."]}